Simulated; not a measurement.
{"formula": "Co0.5Zn0.5PtF6", "space_group": "R-3", "property": "random alloy", "of": {"alloy": "Co1-xZnxPtF6", "x": 0.5}, "method": {"name": "r²SCAN+U (U = 2.3 eV on Co) on a special quasirandom cell of 128 atoms, at 0 K and without the entropy of mixing; the gap is HSE06's without spin–orbit coupling, from that cell's highest filled level to its lowest empty one", "program": "The DFT code, and icet 4.0 for the arrangement", "known_error": "In our tests on 44 magnetic insulators of 3d metals, HSE06 missed the measured gap, mostly an edge of absorption, by 0.7 eV on average, and was usually too wide."}, "notes": ["The gap is that of one small arrangement, whose outermost levels may lie on a few atoms, so it can differ in a larger cell.", "In our tests two codes' mixing energies differed by up to 1.3 meV per atom, which here would be 0.04 eV in the interaction parameter.", "r²SCAN+U can choose the wrong magnetic order for an end member, or give one to a crystal that really has none.", "Spin–orbit coupling is left out, which may narrow the gap.", "The distances are means over each shared site's 6 nearest atoms."], "values": {"band_gap_eV": 3.41, "mixing_energy_meV_per_atom": 0.1, "interaction_parameter_eV_per_shared_site": 0.003, "formation_energy_eV_per_atom": -1.929, "net_spin_moment_μB_per_atom": 0.19, "mean_sizes_of_spin_moments_in_atomic_spheres_μB": {"Co": 2.64}, "density_g_per_cm3": 6.26, "volume_Å3_per_atom": 12.32, "volume_above_vegards_law_percent": 0.0, "mean_nearest_neighbour_distances_Å": {"Co–F": 2.02, "Zn–F": 2.02}}, "structure": {"cell": {"a": 4.985, "c": 13.734}, "sites": [[{"Co": 0.5, "Zn": 0.5}, "3a", 0, 0, 0], ["Pt", "3b", 0, 0, 0.5], ["F", "18f", 0.0085, 0.355, 0.2488]], "relaxed_in": "r²SCAN+U", "starting_structure": "one between the relaxed CoPtF6 and ZnPtF6, both begun in the structure of CoPtF6, which is a measured one from the Crystallography Open Database"}, "ground_state": {"method": "r²SCAN+U", "program": "dft", "energy_above_hull_meV_per_atom": 0}, "notes_on_the_results": {"notes": ["The cell's spins were started in the ferromagnetic order that was found for CoPtF6, with its ions' orbitals filled as in the end members. No other start was tried, so a lower state may exist, and a real alloy's spins may be disordered. The mixing energy is taken from each end member's own lowest state, which for ZnPtF6 has no moments.", "The structure is the supercell's average, in CoPtF6's symmetry, and the atoms lie up to 0.01 Å from its sites. A learned potential took the relaxation's first steps, and DFT finished it.", "The formation energy is relative to Co's fitted energy, hcp Zn, fcc Pt and F₂'s fitted energy."]}, "run_times": {"this_property": ["r²SCAN+U single point, 14 runs: from 5 s (8 atoms, 98 k-points, light settings) to 20 s (8 atoms, 432 k-points, spin-polarised) on 4 vCPUs (AMD EPYC), summing to 2.0 min.", "r²SCAN+U single point, 4 runs (spin-polarised): from 9 s (16 atoms, 64 k-points, light settings) to 28 s (16 atoms, 256 k-points) on 16 vCPUs (AMD EPYC), summing to 70 s.", "r²SCAN+U search for the lowest filling of the orbitals, 2 runs (8 atoms, 3×3×3 k-mesh, spin-polarised, light settings): 5 to 16 s each on 4 vCPUs (AMD EPYC).", "r²SCAN+U relaxation (8 atoms, 98 k-points, spin-polarised, 7 steps): 13 s on 4 vCPUs (AMD EPYC).", "r²SCAN+U single point with band energies, 3 runs (8 atoms, 8×8×8 k-mesh, spin-polarised): from 9 s (bands at 49 k-points) to 14 s (bands at 138 k-points) on 16 vCPUs (AMD EPYC), summing to 32 s.", "r²SCAN+U single point with band energies (8 atoms, 4×4×4 k-mesh, bands at 11 k-points, spin-polarised): 9 s on 4 vCPUs (AMD EPYC).", "r²SCAN+U+SOC single point with band energies (8 atoms, 4×4×4 k-mesh, bands at 11 k-points): 30 s on 4 vCPUs (AMD EPYC).", "The learned potential PET-MAD, first guess at the structure, which DFT may not use (8 atoms): 13 s on 4 vCPUs (Intel Xeon).", "r²SCAN single point, 2 runs (8 atoms): 6 s (432 k-points) and 8 s (100 k-points, spin-polarised) on 4 vCPUs.", "r²SCAN relaxation (8 atoms, 100 k-points, 6 steps): 7 s on 4 vCPUs (Intel Xeon).", "r²SCAN single point with band energies, 3 runs (8 atoms, 432 k-points): from 6 s (bands at 30 k-points) to 12 s (bands at 138 k-points) on 4 vCPUs (AMD EPYC), summing to 24 s.", "The learned potential PET-OMat, relaxations of the shaken end members, with the choice of their supercell (128 atoms): 33 s on 4 vCPUs (AMD EPYC).", "icet and the learned potential PET-OMat, search for a special quasirandom structure, and its relaxation to start DFT from (128 atoms): 25 s on 4 vCPUs (AMD EPYC).", "r²SCAN+U relaxation (128 atoms, 8 k-points, spin-polarised, 6 steps): 5.3 min on 16 vCPUs (Intel Xeon).", "r²SCAN+U single point (128 atoms, 3×3×3 k-mesh, spin-polarised): 8.8 min on 16 vCPUs (Intel Xeon).", "r²SCAN+U single point with band energies, 2 runs (128 atoms, 3×3×3 k-mesh, spin-polarised): 14 min (bands at 16 k-points) and 26 min (bands at 52 k-points) on 16 vCPUs (Intel Xeon).", "HSE06 single point (128 atoms, 8 k-points, spin-polarised): 12 min on 32 vCPUs (Intel Xeon).", "Together these used 22 vCPU-hours.", "Of these, the runs added for a random alloy's supercell (methods run: r²SCAN+U, a learned potential, r²SCAN, HSE06) used 22 vCPU-hours.", "A calculation may also rest on runs that weren't added for it.", "Its runs, timed or not, include those on its pure end members."]}}